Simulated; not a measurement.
{"formula": "VHP2O7", "space_group": "P2_1", "property": "orbital make-up of the electronic states", "method": {"name": "r²SCAN+U (U = 1 eV on V), with Löwdin's projections of the states", "program": "our DFT code", "known_error": "In our tests on eleven compounds of Cr to Ni, VASP's U, which acts on other orbitals than our DFT code's, gave the d states 1 to 9 points more of the valence edge, in one made the lowest empty state another band's, and moved the d states' centre up by up to 0.4 eV and the anion's p down by up to 0.6 in the five where those were compared, while another choice of orbitals often changes a share by 10 to 60% of itself."}, "notes": ["Our DFT code projects the states on free atoms' orbitals, made orthogonal by Löwdin's method, and our own script averages over energy, so counts and shares are approximate.", "A shell's centre is the mean energy of the middle 80% of its filled states, over all its element's atoms, and its marks are the means around their 10% and 90% points. Its count includes its share of the bonds, so a formally empty shell has one too.", "Energies are from the valence-band top, and states are counted down to −12 eV. A shell may have gaps between its marks, so its centre is a mean and needn't be a level. Weight in a distant band can pull a mark far out, and the centre too.", "The U lowers the filled states of the shell that it acts on and raises the empty ones, so these figures depend on its size.", "The shares of the highest filled and the lowest empty state are means over any states that are degenerate with them. Those within 0.3 eV can differ, since a flatter band nearby can outweigh that state.", "The rest of the states lies in shells that aren't named, such as most elements' outer s, or in no orbital, as between the atoms. Most metals' empty p shells aren't projected on, so their neighbours' counts and shares take in part of that weight.", "The remaining notes are on the crystal's structure and ground state.", "In our tests on oxides, the gap in r²SCAN with a U missed measured ones by 0.5 eV on average, and was about as often too wide as too narrow.", "r²SCAN+U can choose the wrong magnetic order, or give one to a crystal that really has none."], "caution": "Some of these results are doubtful; see the notes after them.", "structure": {"cell": {"a": 4.914, "b": 7.801, "c": 7.253, "beta": 111.29}, "sites": [["V", "2a", 0.042, 0, 0.2343], ["H", "2a", 0.2237, 0.1853, 0.9221], ["P", "2a", 0.3638, 0.8197, 0.9583], ["P", "2a", 0.3597, 0.7108, 0.5785], ["O", "2a", 0.2219, 0.6521, 0.9723], ["O", "2a", 0.1867, 0.5563, 0.5932], ["O", "2a", 0.2472, 0.9743, 0.027], ["O", "2a", 0.2423, 0.8033, 0.3825], ["O", "2a", 0.3155, 0.1748, 0.3662], ["O", "2a", 0.2939, 0.3032, 0.9141], ["O", "2a", 0.3424, 0.8538, 0.7394]], "relaxed_in": "r²SCAN+U (U = 1 eV on V)", "starting_structure": "a calculated one from the Open Quantum Materials Database"}, "values": {"filled_shells": {"V 3d": {"electrons_per_atom": 3.0, "centre_eV": -2.34, "lower_mark_eV": -7.1, "upper_mark_eV": -0.2}, "H 1s": {"electrons_per_atom": 0.3, "centre_eV": -9.75, "lower_mark_eV": -11.8, "upper_mark_eV": -6.2}, "P 3p": {"electrons_per_atom": 1.1, "centre_eV": -7.31, "lower_mark_eV": -10.8, "upper_mark_eV": -4.0}, "O 2p": {"electrons_per_atom": 5.0, "centre_eV": -4.93, "lower_mark_eV": -8.9, "upper_mark_eV": -2.5}}, "shares_within_0.3_eV_of_the_valence_band_top_percent": {"V 3d": 74, "O 2p": 23, "P 3p": 1, "the rest": 2}, "shares_within_0.3_eV_of_the_conduction_band_bottom_percent": {"V 3d": 85, "O 2p": 11, "P 3p": 2, "the rest": 2}, "shares_of_the_highest_filled_state_percent": {"V 3d": 67, "O 2p": 31, "the rest": 1}, "shares_of_the_lowest_empty_state_percent": {"V 3d": 86, "O 2p": 10, "P 3p": 2, "the rest": 2}, "other_spins_edge_below_the_valence_band_top_eV": 1.79, "other_spins_edge_above_the_conduction_band_bottom_eV": 1.27, "top_and_bottom_have_opposite_spins": false}, "ground_state": {"method": "r²SCAN+U", "program": "our DFT code", "energy_above_hull_meV_per_atom": 21, "magnetic_order": "ferromagnetic", "kind_of_order_is_decided_in_this_method": false}, "notes_on_the_results": {"notes": ["What a shell has below the lowest energy that is counted, as in the 2s bands of N, O and F, is left out, so its count can be short. That limit may run through a band here, so the marks and centres of H 1s and P 3p may depend on it.", "The remaining notes are on the crystal's structure and ground state.", "The crystal lies 21 meV per atom above another structure of this formula, one built by analogy with a form of FeHP₂O₇, in space group P2_1/c.", "The magnetic order is undecided, since the lowest states are too close to rank with confidence.", "The gap depends on the order: in r²SCAN+U and on the same k-points, another state, with opposed spins and no net moment, has a gap that is 0.18 eV wider.", "The electrons with a U may settle in several states, and this is the lowest that a search found in this cell."]}, "run_times": {"this_property": ["Our DFT code, r²SCAN+U single point with density of states (22 atoms, 96 k-points, 672-point k-mesh for the density of states, spin-polarised): 94 s on 16 vCPUs (AMD EPYC)."]}}